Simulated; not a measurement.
{"subject": "Diffusion of one Fe adatom on bare WC(0001), ending in W", "series": ["Adatoms on bare WC(0001), ending in W, in which the adatom changes", "Fe adatoms on bare faces of compounds and semiconductors, in which the substrate changes"], "substrate": "The cell has W₄₈C₃₆ and one adatom, in 10.07 × 10.07 Å at 120°, and is 24.0 Å high. The slab was cut from the bulk crystal, with 7 atomic layers, and W outermost on both sides. The lowest 3 are held at the bulk's places. Its lattice constants are r²SCAN+rVV10's. The clean slab was relaxed in each semilocal method, also from one random shake, which found nothing lower by over 0.02 eV.", "method": {"r²SCAN+rVV10": "Plane-wave PAW in the DFT code, with a cutoff of 510 eV (the middle of a smooth one), 3 × 3 k-points centred on Γ, Gaussian smearing of 0.15 eV extrapolated to zero, and a dipole correction. Spin is collinear, with a free moment. Each site and saddle is converged to 0.03 eV/Å on DFT's own forces, and each saddle's DFT curvature along its path is negative or nearly zero, unless a doubt says otherwise. Forces had an SCF tolerance of 1e-6 eV an atom, which is looser than the default. Each energy had the default, and the program's search for lower electronic states.", "rev-vdW-DF2": "Converged in the same way in the same cell, with a cutoff of 420 eV. Its points began at r²SCAN+rVV10's, and it had no search of its own for other sites or paths.", "RPBE": "Converged in the same way in the same cell, with a cutoff of 420 eV. Its points began at r²SCAN+rVV10's, and it had no search of its own for other sites or paths.", "search": "The learned potential PET-OMat-S v1.0.0, corrected to this case's 14 r²SCAN+rVV10 points, proposed the structures. From 6 unlike places it found 2 sites and traced 2 paths between sites. Exchange with the surface's atoms isn't covered. Every energy here is DFT's, but which sites a saddle joins, and the stability of each point in other directions, rest on that corrected potential.", "left_out": "The energies have no zero-point or thermal part, and no spin–orbit coupling. The cell is neutral, and the surface has no defects but those named."}, "known_errors": ["Against 87 measured barriers on flat faces, mostly of metals, r²SCAN+rVV10's median error is 26% (0.08 eV), more often too high than too low, which misses our mark of 20%. Between cases that share an adatom or a substrate and differ by over 0.1 eV, it has the right order in 169 of 186 pairs, with a mean error of 47% of the mean difference. The measurements have errors too, and those of different laboratories sometimes differ severalfold. Only 9 of them aren't on metals (Ge(001), Si(001), TiO2(110), graphene), and there the median error is 31% (0.09 eV), or 26% in PBEsol.", "Against 26 measured adsorption energies of metal atoms, nearly all on metals, r²SCAN+rVV10's median error is 26% (0.53 eV; always guessing the measured median gives 15%), and it binds too strongly in 21. That misses our mark of 10%.", "A harder search from other starts, begun on another potential, was made for 19 random cases of this sort (4 slower ones, on the less symmetric faces above all, had not ended, and may do worse). It changed 1 of 18 barriers by over 0.03 eV (+0.12 eV), and 3 more had a value in only one of the searches. Rearranged structures are only met by chance, and it met one over 0.1 eV below the usual search's lowest in 4 of those cases. In one its lowest site was 0.1 eV (3%) lower.", "Thicker or wider slabs of this sort weren't tried with an adatom."], "meanings": "An adsorption energy is from the clean slab and the free atom, and is negative where the atom binds. A barrier for hopping is the highest saddle on the lowest route that was found from the adatom's lowest site to a copy of it, less that site's energy. A structure counts as rearranged, and not as a site, if an atom of the slab has left its place, or if the adatom lies over 2 Å below where it would touch the slab from above (by covalent radii).", "energies_eV": {"barrier for hopping, in the easiest direction": {"r²SCAN+rVV10": 0.278, "rev-vdW-DF2": 0.328, "RPBE": 0.27}, "adsorption energy": {"r²SCAN+rVV10": -4.309, "rev-vdW-DF2": -4.349, "RPBE": -3.71}}, "agreement_between_methods": ["The barrier for hopping spans 0.058 eV among these 3 methods, or 20% of their mean size.", "The adsorption energy spans 0.639 eV among these 3 methods, or 15% of their mean size.", "They agree on the sign of each energy that more than one of them gives."], "rates_per_second": {"about": "At 25, 100, 250 and 400 °C, for crossing one copy of that saddle from the site that its barrier counts from, by transition-state theory with no tunnelling or recrossing. Every method takes r²SCAN+rVV10's prefactors, which treat the adatom alone, on a held slab, as a quantum harmonic oscillator. The prefactors haven't been checked against measurements, and an error of 0.1 eV in a barrier changes a rate 49-fold at 25 °C and 5.6-fold at 400 °C.", "hopping, in the easiest direction": {"prefactor": "2.8e12, 2.8e12, 2.7e12, 2.7e12 (from vibrations of 3.5, 3.5 and 6.6 THz at the site, and 4.5 and 6.6 THz across the saddle)", "r²SCAN+rVV10": "5.5e7, 4.8e8, 5.8e9, 2.3e10", "rev-vdW-DF2": "7.9e6, 1.0e8, 1.9e9, 9.6e9", "RPBE": "7.5e7, 6.2e8, 6.9e9, 2.6e10", "fastest_over_slowest": "9.6, 6.1, 3.6, 2.7"}}, "routes_in_r²SCAN+rVV10": {"barrier for hopping, in the easiest direction": "Routes of this height span the whole plane. On the corrected potential one of them has 2 moves, of 1.7 and 1.7 Å, and advances by (2.5, -1.4) Å."}, "sites_and_saddles_in_r²SCAN+rVV10": {"lowest site": {"nearest_neighbours_A": "3 W at 2.54", "height_over_the_clean_slab's_outermost_atom_A": 1.88, "most_displaced_atom_of_the_slab": "W, by 0.04 Å", "adatom's_Bader_charge_e": 0.01, "adatom's_Hirshfeld_moment_muB": 2.98, "cell's_moment_muB": 2.84, "change_in_the_work_function_eV": -0.81, "atoms_around_the_adatom_A": "Fe 0.00 0.00 0.00; W 0.86 1.48 -1.87; W -1.72 0.00 -1.87; W 0.86 -1.49 -1.87; C 0.00 0.00 -3.22; W -1.68 2.90 -1.87; W 3.35 0.00 -1.87; W -1.68 -2.91 -1.87"}, "saddle of the hop": {"energy_over_the_lowest_site_eV": 0.278, "nearest_neighbours_A": "2 W at 2.46", "height_over_the_clean_slab's_outermost_atom_A": 1.94, "most_displaced_atom_of_the_slab": "W, by 0.05 Å", "adatom's_Bader_charge_e": 0.03, "adatom's_Hirshfeld_moment_muB": 3.01, "cell's_moment_muB": 2.9, "change_in_the_work_function_eV": -0.81, "adatom's_rough_share_of_the_motion_along_the_path": 0.98, "atoms_around_the_adatom_A": "Fe 0.00 0.00 0.00; W -0.09 1.50 -1.94; W -0.09 -1.51 -1.94; W 2.42 0.00 -1.91; W -2.60 0.00 -1.91; C -0.93 0.00 -3.28; C 1.60 1.45 -3.29; C 1.60 -1.45 -3.29"}, "other site 1": {"energy_over_the_lowest_site_eV": 0.107, "nearest_neighbours_A": "3 W at 2.55", "height_over_the_clean_slab's_outermost_atom_A": 1.91, "most_displaced_atom_of_the_slab": "W, by 0.04 Å", "adatom's_Bader_charge_e": -0.02, "adatom's_Hirshfeld_moment_muB": 3.05, "cell's_moment_muB": 2.95, "change_in_the_work_function_eV": -0.78, "atoms_around_the_adatom_A": "Fe 0.00 0.00 0.00; W -0.86 1.48 -1.89; W 1.71 0.00 -1.89; W -0.85 -1.48 -1.89; C 0.84 1.45 -3.25; C -1.68 0.00 -3.25; C 0.84 -1.46 -3.25; W 1.69 2.92 -1.90; W -3.37 0.00 -1.90; W 1.69 -2.92 -1.90"}}, "clean_surface": {"work_function_eV": {"r²SCAN+rVV10": 5.18, "rev-vdW-DF2": 5.11, "RPBE": 4.81}, "top_layer's_d_band_centre_from_the_Fermi_level_eV": {"r²SCAN+rVV10": {"W": 0.45}}}, "free_atom": {"moment_muB": {"r²SCAN+rVV10": 4.0, "rev-vdW-DF2": 4.0, "RPBE": 4.0}}, "run_times": ["r²SCAN+rVV10 relaxation of a clean slab (84 atoms): 477 s on 16 vCPUs (Intel Xeon).", "search for sites and paths on the learned potential PET-OMat-S v1.0.0 (85 atoms): 53 s on 8 vCPUs (Intel Xeon).", "r²SCAN+rVV10 single points that steer the search in the DFT code, 3 runs (85 atoms): 12 to 15 s each on one H100.", "search for sites and paths on the learned potential PET-OMat-S v1.0.0, corrected to the DFT points so far, 3 runs (85 atoms): 112 to 145 s each on 8 vCPUs (AMD EPYC).", "r²SCAN+rVV10 points that settle a minimum, and its search for lower states, in the DFT code, 2 runs (85 atoms): 41 to 47 s each on one H100.", "r²SCAN+rVV10 points that settle a saddle, and its search for lower states, in the DFT code (85 atoms): 43 s on one H100.", "r²SCAN+rVV10 single point of a clean slab, with the search for lower states, in the DFT code (84 atoms): 702 s on 16 vCPUs (AMD EPYC 9755).", "r²SCAN+rVV10 states of a free atom in the DFT code (1 atoms): 74 s on 8 vCPUs (AMD EPYC).", "r²SCAN+rVV10 single points for the adatom's vibrations in the DFT code, 2 runs (85 atoms): 36 to 39 s each on one H100.", "rev-vdW-DF2 relaxation of a clean slab, 2 runs (84 atoms): 36 to 369 s each on 16 vCPUs (AMD EPYC).", "rev-vdW-DF2 single point of a clean slab, with the search for lower states, in the DFT code (84 atoms): 295 s on 16 vCPUs (AMD EPYC).", "rev-vdW-DF2 states of a free atom in the DFT code (1 atoms): 234 s on 8 vCPUs (AMD EPYC).", "rev-vdW-DF2 points that settle a minimum, and its search for lower states, in the DFT code, 2 runs (85 atoms): 33 to 34 s each on one H100.", "rev-vdW-DF2 points that settle a saddle, and its search for lower states, in the DFT code (85 atoms): 51 s on one H100.", "RPBE relaxation of a clean slab, 2 runs (84 atoms): 22 to 275 s each on 16 vCPUs (AMD EPYC).", "RPBE single point of a clean slab, with the search for lower states, in the DFT code (84 atoms): 259 s on 16 vCPUs (AMD EPYC).", "RPBE states of a free atom in the DFT code (1 atoms): 76 s on 8 vCPUs (AMD EPYC).", "RPBE points that settle a minimum, and its search for lower states, in the DFT code, 2 runs (85 atoms): 32 to 39 s each on one H100.", "RPBE points that settle a saddle, and its search for lower states, in the DFT code (85 atoms): 50 s on one H100."]}